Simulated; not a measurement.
{"formula": "NaOCN", "space_group": "R3m", "property": "band gap under pressure", "method": {"name": "r²SCAN, from cells of slightly less and more volume with the shape and atoms relaxed, at 0 K", "program": "dft", "known_error": "In our tests of r²SCAN on nine mostly stiff crystals without moments, the gap's dE/d ln V was on average 1.0 eV from the measured one and its dE/dP 7 meV per GPa, though a soft crystal's error per GPa can be many times that."}, "notes": ["The remaining notes are on the crystal's structure and ground state.", "A real form can lie above another if it is made at high pressure or temperature. DFT can also misrank two forms, as r²SCAN puts rutile above anatase, and hcp Co above bcc.", "The gap in r²SCAN is typically 20 to 30% too narrow, by our tests."], "caution": "Some of these results are doubtful; see the notes after them.", "structure": {"cell": {"a": 3.581, "c": 15.058}, "sites": [["Na", "3a", 0, 0, 0], ["C", "3a", 0, 0, 0.4961], ["O", "3a", 0, 0, 0.577], ["N", "3a", 0, 0, 0.4176]], "relaxed_in": "r²SCAN", "starting_structure": "a calculated one from the Materials Project"}, "values": {"gap_slope_with_pressure_meV_per_GPa": 48.5, "gap_slope_with_log_volume_eV": -1.32, "least_direct_gap_slope_with_log_volume_eV": -1.44, "hydrostatic_bulk_modulus_GPa": 27.1}, "ground_state": {"method": "r²SCAN", "program": "dft", "energy_above_hull_meV_per_atom": 79, "band_gap_eV": 4.99, "magnetic_order": "none"}, "notes_on_the_results": {"notes": ["With 2% less and more volume (steps of 0.02 in ln V), and the shape and atoms relaxed, the pressure changes by +0.57 and −0.52 GPa, which is a bulk modulus of 27.1 GPa. Each 1% of volume changes a by 0.47% and c by 0.05%.", "The r²SCAN gap changes by +26 meV when squeezed and by −26 meV when stretched, so dE/d ln V is −1.32 eV and dE/dP is 48.5 meV per GPa.", "The least direct gap changes by +29 meV when squeezed and by −29 meV when stretched, so its dE/d ln V is −1.44 eV and its dE/dP is 53.3 meV per GPa.", "In this method a strain lowers the structure's energy, so it is mechanically unstable, and these results are for it with its symmetry kept.", "The remaining notes are on the crystal's structure and ground state.", "The crystal lies 79 meV per atom above another structure of this formula, one from our own calculations in space group R-3c."]}, "run_times": {"this_property": ["r²SCAN relaxation in a fixed cell, 5 runs (4 atoms, 864 k-points): from 10 s (1 step) to 16 s (5 steps) on 4 vCPUs (AMD EPYC), summing to 63 s.", "r²SCAN single point with band energies, 3 runs (4 atoms, 196 k-points, bands at 50 k-points): 7 to 8 s each on 4 vCPUs (AMD EPYC), summing to 22 s.", "Together these used 5.7 vCPU-minutes."]}}